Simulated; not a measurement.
{"formula": "Ca2Pt4Sn3Sb", "space_group": "P-4m2", "property": "Bader charges", "method": {"name": "r²SCAN, with Bader's analysis of the density", "program": "our DFT code", "known_error": "In our tests on over 100 crystals, our DFT code's and VASP's mean charges of an element differed by 0.01 e in the median, and by about 0.3 e at most, in perchlorates, where our DFT code's match a calculation with all the electrons."}, "notes": ["Sites are numbered by element in the order of the structure's list, and are given only where an element's atoms differ by 0.05 e or more.", "A Bader charge is not an oxidation state: in a salt it's usually smaller, and in an alloy it also counts how the atoms share the space.", "Our own script averages the atoms' charges, and gives any maximum of the density on a bond between two like atoms of a non-metal or metalloid to those atoms.", "Electrons between the atoms, as in an electride, count as an atom's unless the density has a maximum there.", "The values leave out spin–orbit coupling."], "structure": {"cell": {"a": 4.63, "c": 10.524}, "sites": [["Ca", "2g", 0, 0.5, 0.2385], ["Pt", "1a", 0, 0, 0], ["Pt", "1b", 0.5, 0.5, 0], ["Pt", "2g", 0, 0.5, 0.6274], ["Sn", "1c", 0.5, 0.5, 0.5], ["Sn", "2g", 0, 0.5, 0.8753], ["Sb", "1d", 0, 0, 0.5]], "relaxed_in": "r²SCAN", "starting_structure": "a calculated one from the Alexandria database"}, "values": {"mean_charges_e": {"Ca": 1.48, "Pt": -1.25, "Sn": 0.57, "Sb": 0.33}, "charges_of_unlike_sites_e": {"Pt1": -1.13, "Pt2": -1.12, "Pt3": -1.38}, "mean_basin_volumes_Å3": {"Ca": 15.1, "Pt": 27.2, "Sn": 21.0, "Sb": 23.5}}, "ground_state": {"method": "r²SCAN", "program": "our DFT code", "energy_above_hull_meV_per_atom": 98, "magnetic_order": "none"}, "run_times": {"this_property": ["Our DFT code, r²SCAN single point with Bader charges (10 atoms, 384 k-points): 45 s on 4 vCPUs (Intel Xeon)."]}}